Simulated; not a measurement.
{"formula": "CrRuSb6", "space_group": "C2/m", "property": "orbital make-up of the electronic states", "method": {"name": "r²SCAN+rVV10, with Löwdin's projections of the states", "program": "our DFT code", "known_error": "In our tests on 61 crystals, our DFT code and VASP agreed within 0.05 eV on a centre and 1 point on a share nine times in ten, but another choice of orbitals often changes a share by 10 to 60% of itself, and typically moves a centre by 0.1 eV, or by 0.3 for an early metal's d and 0.7 for a metal's p."}, "notes": ["Our DFT code projects the states on free atoms' orbitals, made orthogonal by Löwdin's method, and our own script averages over energy, so counts and shares are approximate.", "A shell's centre is the mean energy of the middle 80% of its filled states, over all its element's atoms, and its marks are the means around their 10% and 90% points. Its count includes its share of the bonds, so a formally empty shell has one too.", "Energies are from the Fermi level, and states are counted down to −12 eV, or −17 for Cr 3d, Sb 5s and Sb 5p. A shell may have gaps between its marks, so its centre is a mean and needn't be a level. Weight in a distant band can pull a mark far out, and the centre too.", "Densities of states are of both spins, and are converged to about 5%, except beside narrow peaks and in dips. Those at the Fermi level are averaged over about 0.1 eV, so beside a steep edge they take in its tail.", "The rest of the states lies in shells that aren't named, such as most elements' outer s, or in no orbital, as between the atoms. Most metals' empty p shells aren't projected on, so their neighbours' counts and shares take in part of that weight.", "These states are calculated without spin–orbit coupling, which would split Sb 5p.", "The remaining notes are on the crystal's structure and ground state.", "r²SCAN puts the magnetic metals Cr, Fe and Co too low in energy beside many of their compounds, so one that has been made can seem unstable, most of all where that element is among its competing phases.", "r²SCAN+rVV10 can give a metal moments that are too large, or that the real one lacks, and can choose the wrong order."], "values": {"filled_shells": {"Cr 3d": {"electrons_per_atom": 5.0, "centre_eV": -1.62, "lower_mark_eV": -3.6, "upper_mark_eV": -0.6}, "Ru 4d": {"electrons_per_atom": 7.6, "centre_eV": -1.79, "lower_mark_eV": -4.3, "upper_mark_eV": -0.4}, "Sb 5s": {"electrons_per_atom": 1.7, "centre_eV": -8.93, "lower_mark_eV": -11.1, "upper_mark_eV": -4.9}, "Sb 5p": {"electrons_per_atom": 3.3, "centre_eV": -2.55, "lower_mark_eV": -6.4, "upper_mark_eV": -0.5}}, "states_at_the_fermi_level_per_eV_per_atom": 0.53, "mean_states_per_eV_per_atom_in_ranges_from_the_fermi_level": {"−1.5 to 0 eV": 1.09, "−0.3 to 0 eV": 0.75, "0 to 0.3 eV": 0.35, "0 to 1.5 eV": 0.2}, "shares_at_the_fermi_level_percent": {"Sb 5p": 62, "Ru 4d": 21, "Cr 3d": 11, "Sb 5s": 2, "the rest": 4}, "states_at_the_fermi_level_per_eV_per_atom_of_its_element": {"Cr 3d": 0.48, "Ru 4d": 0.9, "Sb 5s": 0.012, "Sb 5p": 0.43}}, "structure": {"cell": {"a": 13.214, "b": 9.335, "c": 9.416, "beta": 134.37}, "sites": [["Cr", "4e", 0.25, 0.25, 0], ["Ru", "4f", 0.25, 0.25, 0.5], ["Sb", "4i", 0.1525, 0, 0.4868], ["Sb", "4i", 0.1519, 0, 0.7978], ["Sb", "8j", 0.0084, 0.3435, 0.1619], ["Sb", "8j", 0.1548, 0.3453, 0.6489]], "relaxed_in": "r²SCAN+rVV10", "starting_structure": "a calculated one from the Alexandria database"}, "ground_state": {"method": "r²SCAN+rVV10", "program": "our DFT code", "energy_above_hull_meV_per_atom": 55, "magnetic_order": "ferromagnetic"}, "notes_on_the_results": {"notes": ["Within 1.5 eV of the Fermi level the density of states, per eV and atom and averaged over about 0.1 eV, is highest (1.47) at −1.40 eV. It stays above half of that from −2.78 to −0.12 eV, which reaches beyond those 1.5 eV. Within 1.5 eV of the Fermi level it is lowest (0.023) at +0.65 eV."]}, "run_times": {"this_property": ["Our DFT code, r²SCAN+rVV10 single point with density of states (16 atoms, 6×6×6 k-mesh, 10×10×10 k-mesh for the density of states, spin-polarised): 7.3 min on 16 vCPUs (Intel Xeon)."]}}